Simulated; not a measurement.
{"formula": "In2Ge2O7", "space_group": "Fd-3m", "property": "effective masses", "method": {"name": "r²SCAN without spin–orbit coupling or phonons, as the bare bands' conductivity masses, averaged over each edge's carriers at 300 K", "program": "The DFT code and BoltzTraP2 26.3.1"}, "notes": ["The distance to the next band is the least at one k-point, among the states within 0.1 eV of the edge.", "The remaining notes are on the crystal's structure and ground state.", "The gap of an oxide of Zn, Cd, In or tetravalent Sn in r²SCAN is often half the real one."], "caution": "Some of these results are doubtful; see the notes after them.", "values": {"electron_mass_mₑ": 0.23, "electron_density_of_states_mass_mₑ": 0.23, "effective_density_of_conduction_states_at_300_K_per_cm3": 2.7e+18, "conduction_bottom_at": "Γ", "distance_to_the_next_conduction_band_eV": 3.25, "hole_mass_mₑ": 4.0, "hole_density_of_states_mass_mₑ": 14, "effective_density_of_valence_states_at_300_K_per_cm3": 1.3e+21, "valence_top_at": "X", "distance_to_the_next_valence_band_eV": 0.0}, "structure": {"origin_choice": 2, "cell": {"a": 9.738}, "sites": [["In", "16c", 0, 0, 0], ["Ge", "16d", 0.5, 0.5, 0.5], ["O", "8a", 0.125, 0.125, 0.125], ["O", "48f", 0.4214, 0.125, 0.125]], "relaxed_in": "r²SCAN", "starting_structure": "a calculated one from the Materials Project"}, "ground_state": {"method": "r²SCAN", "program": "dft", "energy_above_hull_meV_per_atom": 0, "magnetic_order": "none"}, "notes_on_the_results": {"notes": ["Two bands meet at the valence top."], "on_the_method": {"known_error": "We have no test on bands as narrow as its holes', whose masses depend strongly on the functional, and whose real carriers often hop as small polarons, while in our tests the electrons' masses of 12 semiconductors were 8% off HSE06's."}}, "run_times": {"this_property": ["r²SCAN single point with band energies, 2 runs (22 atoms, 4×4×4 k-mesh): 9 s (bands at 1 k-point) and 12 s (bands at 16 k-points) on 4 vCPUs (Intel Xeon).", "r²SCAN single point with band energies, 5 runs (22 atoms, 4×4×4 k-mesh): from 10 s (bands at 96 k-points) to 27 s (bands at 320 k-points) on 16 vCPUs (AMD EPYC), summing to 86 s.", "BoltzTraP2, band interpolation and Boltzmann transport (22 atoms, 5 bands, 259 irreducible k-points): 9 s on 4 vCPUs (AMD EPYC).", "Together these used 25 vCPU-minutes."]}}